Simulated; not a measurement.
{"formula": "C12H14N4O3", "space_group": "P-1", "property": "Bader charges", "method": {"name": "r²SCAN+rVV10, with Bader's analysis of the density", "program": "our DFT code", "known_error": "In our tests on over 100 crystals, our DFT code's and VASP's mean charges of an element differed by 0.01 e in the median, and by about 0.3 e at most, in perchlorates, where our DFT code's match a calculation with all the electrons."}, "notes": ["Sites are numbered by element in the order of the structure's list, and are given only where an element's atoms differ by 0.05 e or more.", "A Bader charge is not an oxidation state: in a salt it's usually smaller, and in an alloy it also counts how the atoms share the space.", "Our own script averages the atoms' charges, and gives any maximum of the density on a bond between two like atoms of a non-metal or metalloid to those atoms.", "The remaining notes are on the crystal's structure and ground state.", "In a crystal of molecules, the gap in r²SCAN+rVV10 was typically 35 to 45% narrower than by G₀W₀ in our tests."], "structure": {"cell": {"a": 7.721, "b": 8.755, "c": 9.304, "alpha": 86.98, "beta": 82.09, "gamma": 73.75}, "sites": [["C", "2i", 0.068, 0.1441, 0.147], ["C", "2i", 0.0875, 0.7079, 0.8605], ["C", "2i", 0.1343, 0.4503, 0.7715], ["C", "2i", 0.1431, 0.1486, 0.5208], ["C", "2i", 0.1472, 0.2092, 0.6679], ["C", "2i", 0.2987, 0.5268, 0.2909], ["C", "2i", 0.3072, 0.5689, 0.1445], ["C", "2i", 0.3393, 0.621, 0.3901], ["C", "2i", 0.3565, 0.7073, 0.0972], ["C", "2i", 0.3697, 0.7576, 0.9452], ["C", "2i", 0.3917, 0.7569, 0.3427], ["C", "2i", 0.4009, 0.8002, 0.1969], ["H", "2i", 0.0512, 0.0797, 0.2491], ["H", "2i", 0.0197, 0.2153, 0.4766], ["H", "2i", 0.0311, 0.1977, 0.7453], ["H", "2i", 0.0732, 0.0672, 0.0569], ["H", "2i", 0.0738, 0.6443, 0.9628], ["H", "2i", 0.1454, 0.0234, 0.5311], ["H", "2i", 0.1959, 0.1761, 0.1351], ["H", "2i", 0.2616, 0.1576, 0.4455], ["H", "2i", 0.2724, 0.1511, 0.7134], ["H", "2i", 0.2594, 0.4204, 0.3279], ["H", "2i", 0.2795, 0.4928, 0.0674], ["H", "2i", 0.3292, 0.5893, 0.5044], ["H", "2i", 0.4241, 0.8297, 0.4202], ["H", "2i", 0.4406, 0.906, 0.1587], ["O", "2i", 0.092, 0.6084, 0.743], ["O", "2i", 0.1334, 0.3786, 0.6507], ["O", "2i", 0.1641, 0.3882, 0.8881], ["N", "2i", 0.262, 0.7463, 0.8453], ["N", "2i", 0.3192, 0.8108, 0.7192], ["N", "2i", 0.4573, 0.857, 0.742], ["N", "2i", 0.4924, 0.8273, 0.8802]], "relaxed_in": "r²SCAN+rVV10", "starting_structure": "a measured one from the Crystallography Open Database"}, "values": {"mean_charges_e": {"C": 0.36, "H": 0.07, "O": -1.18, "N": -0.44}, "charges_of_unlike_sites_e": {"C1": -0.01, "C2": 0.82, "C3": 2.32, "C4": -0.02, "C5": 0.42, "C6": -0.03, "C7": -0.06, "C8": -0.04, "C9": 0.0, "C10": 1.01, "C11": -0.03, "C12": -0.03, "H1": 0.04, "H2": 0.04, "H3": 0.04, "H4": 0.01, "H5": 0.14, "H6": 0.04, "H7": 0.11, "H8": 0.05, "H9": 0.06, "H10": 0.08, "H11": 0.09, "H12": 0.08, "H13": 0.07, "H14": 0.1, "O1": -1.14, "O2": -1.15, "O3": -1.25, "N1": -0.86, "N2": -0.09, "N3": -0.1, "N4": -0.7}, "mean_basin_volumes_Å3": {"C": 9.2, "H": 6.3, "O": 15.1, "N": 13.0}}, "ground_state": {"method": "r²SCAN+rVV10", "program": "our DFT code", "energy_above_hull_meV_per_atom": 252, "magnetic_order": "none"}, "notes_on_the_results": {"notes": ["The remaining notes are on the crystal's structure and ground state.", "Its volume ends 9% smaller than in the measured structure from which it began. The calculation leaves out thermal and zero-point expansion."]}, "run_times": {"this_property": ["Our DFT code, r²SCAN+rVV10 single point with Bader charges (66 atoms, 72 k-points): 43 s on 16 vCPUs (Intel Xeon)."]}}